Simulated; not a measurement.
{"formula": "Sr7Br2Cl12", "space_group": "P-6", "property": "orbital make-up of the electronic states", "method": {"name": "r²SCAN+rVV10, with Löwdin's projections of the states", "program": "our DFT code", "known_error": "In our tests on 61 crystals, our DFT code and VASP agreed within 0.05 eV on a centre and 1 point on a share nine times in ten, but another choice of orbitals often changes a share by 10 to 60% of itself, and typically moves a centre by 0.1 eV, or by 0.3 for an early metal's d and 0.7 for a metal's p."}, "notes": ["Our DFT code projects the states on free atoms' orbitals, made orthogonal by Löwdin's method, and our own script averages over energy, so counts and shares are approximate.", "A shell's centre is the mean energy of the middle 80% of its filled states, over all its element's atoms, and its marks are the means around their 10% and 90% points. Its count includes its share of the bonds, so a formally empty shell has one too.", "Energies are from the valence-band top, and states are counted down to −17 eV. A shell may have gaps between its marks, so its centre is a mean and needn't be a level. Weight in a distant band can pull a mark far out, and the centre too.", "The shares of the highest filled and the lowest empty state are means over any states that are degenerate with them. Those within 0.3 eV can differ, since a flatter band nearby can outweigh that state.", "The empty d shell of Sr is projected on for the shares, and not for the counts.", "The d shell of Sr is wide enough to take in part of the neighbours' states, so its weight in the filled states can be too high.", "These states are calculated without spin–orbit coupling, which would split Br 4p.", "The remaining notes are on the crystal's structure and ground state.", "The gap of a halide in r²SCAN+rVV10 is typically 25 to 35% too narrow, by our tests."], "caution": "Some of these results are doubtful; see the notes after them.", "structure": {"cell": {"a": 11.908, "c": 4.515}, "sites": [["Sr", "1a", 0, 0, 0], ["Sr", "3j", 0.4156, 0.1193, 0], ["Sr", "3k", 0.1228, 0.712, 0.5], ["Br", "1c", "1/3", "2/3", 0], ["Br", "1f", "2/3", "1/3", 0.5], ["Cl", "3j", 0.118, 0.2782, 0], ["Cl", "3j", 0.4341, 0.3698, 0], ["Cl", "3k", 0.0519, 0.4409, 0.5], ["Cl", "3k", 0.2204, 0.1249, 0.5]], "relaxed_in": "r²SCAN+rVV10", "starting_structure": "a calculated one from the Alexandria database"}, "values": {"filled_shells": {"Br 4p": {"electrons_per_atom": 5.8, "centre_eV": -0.42, "lower_mark_eV": -1.7, "upper_mark_eV": -0.1}, "Cl 3p": {"electrons_per_atom": 5.8, "centre_eV": -1.47, "lower_mark_eV": -2.6, "upper_mark_eV": -0.4}}, "shares_within_0.3_eV_of_the_valence_band_top_percent": {"Br 4p": 51, "Cl 3p": 45, "Sr 4d": 3, "the rest": 1}, "shares_within_0.3_eV_of_the_conduction_band_bottom_percent": {"Sr 4d": 56, "Cl 3p": 2, "Br 4p": 1, "the rest": 42}, "shares_of_the_highest_filled_state_percent": {"Br 4p": 60, "Cl 3p": 39, "Sr 4d": 1, "the rest": 1}, "shares_of_the_lowest_empty_state_percent": {"Sr 4d": 48, "Cl 3p": 1, "the rest": 52}}, "ground_state": {"method": "r²SCAN+rVV10", "program": "our DFT code", "energy_above_hull_meV_per_atom": 30, "magnetic_order": "none"}, "notes_on_the_results": {"notes": ["The rest of the states lies in shells that aren't named, such as most elements' outer s, or in no orbital, as between the atoms. At the conduction-band bottom it is so large that the named shells are a poor description. Most metals' empty p shells aren't projected on, so their neighbours' counts and shares take in part of that weight."]}, "run_times": {"this_property": ["Our DFT code, r²SCAN+rVV10 single point with density of states, 2 runs (21 atoms, 54 k-points, 432-point k-mesh for the density of states): 73 s to 1.7 min each on 16 vCPUs (Intel Xeon).", "Of these, the runs added for the analysis of the shells (methods run: r²SCAN+rVV10) used 27 vCPU-minutes.", "Of these, the runs added for the analysis of the band edges (methods run: r²SCAN+rVV10) used 19 vCPU-minutes.", "A calculation may also rest on runs that weren't added for it."]}}